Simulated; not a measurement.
{"formula": "La2AlVO6", "space_group": "P2_1/c", "property": "magnetic ordering temperature, exchange couplings and magnons", "method": {"name": "r²SCAN+U (U = 1 eV on V) fit to collinear orders' energies, with a classical Monte Carlo", "program": "The DFT code and UppASD 6.0.2", "known_error": "On oxides and fluorides with a U it was mostly too low, and came within a quarter of the measured ordering temperature for 7 of 9 in our first test but only 1 of 11 in a second, where it gave 0.1 to 2 times the measured one, and it was far too high for a ferromagnetic iodide."}, "notes": ["The couplings are from the energies of collinear orders, with the relaxed crystal held. 17 runs were made, in cells of up to 40 atoms. The k-meshes have 18 to 36 points.", "The magnons are from linear spin-wave theory without anisotropy.", "The Curie–Weiss temperature is much rougher than an ordering temperature, and can have the wrong sign where couplings compete.", "A coupling's neighbours are the number of such pairs that an atom of its first site has, on average.", "With the same couplings, quantum spins S would have mean-field and Curie–Weiss temperatures (S + 1)/S times as large as these classical ones.", "With a U the couplings and magnons may still be too strong. Classical spins order too low, which can hide that in the temperature.", "The remaining notes are on the crystal's structure and ground state.", "In our tests on oxides, the gap in r²SCAN with a U missed measured ones by 0.5 eV on average, and was about as often too wide as too narrow.", "r²SCAN+U can choose the wrong magnetic order, or give one to a crystal that really has none."], "values": {"neel_temperature_K": 17, "mean_field_temperature_K": 21, "curie_weiss_temperature_K": -17, "model_keeps_the_order": true, "magnon_bandwidth_meV": 6.1, "fastest_magnon_speed_km_per_s": 3.0, "slowest_magnon_speed_km_per_s": 2.1, "mean_spins_with_what_they_induce_μB": {"V": 2.0}, "chief_couplings": [{"pair": "V–V", "distance_Å": 5.41, "neighbours": 2, "spins": "parallel", "J_meV": 0.02}, {"pair": "V–V", "distance_Å": 5.45, "neighbours": 2, "spins": "parallel", "J_meV": 0.26}, {"pair": "V–V", "distance_Å": 5.48, "neighbours": 8, "spins": "opposed", "J_meV": -0.62}]}, "structure": {"cell": {"a": 5.454, "b": 5.414, "c": 9.53, "beta": 124.85}, "sites": [["La", "4e", 0.2469, 0.0123, 0.7497], ["Al", "2a", 0, 0, 0], ["V", "2d", 0.5, 0, 0.5], ["O", "4e", 0.1974, 0.2394, 0.4672], ["O", "4e", 0.2266, 0.7302, 0.4669], ["O", "4e", 0.3028, 0.0043, 0.2398]], "relaxed_in": "r²SCAN+U (U = 1 eV on V)", "starting_structure": "a calculated one from the Alexandria database"}, "ground_state": {"method": "r²SCAN+U", "program": "dft", "energy_above_hull_meV_per_atom": 9, "magnetic_order": "antiferromagnetic"}, "notes_on_the_results": {"notes": ["They are fitted to E = −Σ J e·e over pairs of unit vectors, so a positive J favours parallel spins. There are 6 couplings, out to 7.8 Å, which take in those of longer bonds. Of the couplings, 2 are too small to tell from none, and taken as none. The fit has no separate term for one bond within that reach. The fit misses the energies by 0.01 meV per spin, where those energies span 5.0 meV per spin.", "All of one atom's couplings add up to: V +5.54 meV. In such a sum each counts as positive where it favours this order. In the model, parallel spins lie 5.0 meV per spin above this order, with the structure held.", "In the model this order is stable against every small turn, so no spiral, canting or other order lies lower."]}, "run_times": {"this_property": ["r²SCAN+U single point, 16 runs (spin-polarised): from 9 s (20 atoms, 36 k-points) to 25 s (40 atoms, 24 k-points) on 16 vCPUs (AMD EPYC), summing to 5.3 min.", "r²SCAN+U single point (20 atoms, 36 k-points, spin-polarised): 21 s on 4 vCPUs (AMD EPYC).", "UppASD, classical Heisenberg Monte Carlo temperature scan with the model's ground state and spin waves (2 spins and 12 couplings per cell, supercells of some thousands of spins): 33 s on 16 vCPUs (AMD EPYC).", "Together these used 96 vCPU-minutes."]}}